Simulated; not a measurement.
{"property": "hyperfine couplings of a paramagnetic defect, as ESR and ENDOR would see them", "host": "wurtzite GaN", "formula": "GaN", "defect": "As on a site of N next to Mn on a site of Ga", "symbol": "As_N–Mn_Ga", "charge": -1, "spin_S": "5/2", "method": "Every coupling is calculated by DFT, and not measured, in the plane-wave PAW program VASP 6.6.1 (a patched build), with the tensors as in Szász, Hornos, Marsman and Gali (Phys. Rev. B 88, 075202). Each is under its method's name: the screened hybrid HSE06; DD-PBE0, an unscreened hybrid with a share of 1/ε∞ = 0.184 of exact exchange (with ε∞ from r²SCAN in our DFT code); the meta-GGA r²SCAN; or the GGA PBEsol. With less exact exchange a trapped carrier tends to spread further. The cell has 156 sites, on r²SCAN's lattice from our DFT code, with one mean-value k-point, a cutoff of 405 eV and the PAW files As_GW, Ga_d_GW, Mn_pv and N. The starting structure and the spin came from an earlier search over sites, shapes and spins, in r²SCAN and HSE06 in our DFT code. HSE06 relaxed it at that spin, aiming at forces under 0.05 eV/Å. Each method was then made self-consistent at that one structure and spin, from HSE06's orbitals. To show the one k-point's error, which is probably smaller in the hybrids, PBEsol was also run on a 2×2×2 Monkhorst–Pack mesh. The contact term includes VASP's perturbative term for the core's polarisation at Mn and N, which VASP finds with a GGA's potential in every method. It leaves out the frozen core's polarisation at As and Ga. No zero-field splitting is given, since this method can't give one for spins on heavier atoms or on separate anions. The calculation is scalar-relativistic, with no spin–orbit coupling, and so has no g shift and no orbital term. It has no vibrations either. Nuclear spins, moments and abundances are from EasySpin's table, after Stone (IAEA INDC(NDS)-0658 and 0650).", "lab_check": "For transition-metal guests' own nuclei, the method missed its check against 28 measured couplings: HSE06's median error in a coupling's size was 39%, with 8 within 30%. DD-PBE0's was 39%, r²SCAN's 51% and PBEsol's 48%. Even the 16 d³ and d⁵ ions of V to Fe, which have little orbital moment, were all too small in size in HSE06, by 30 to 57%. The 5 d⁷ and d⁸ ions of Co, Ni and Cu, whose orbital term is left out, were all too large, by 15 to 216%. For nuclei other than transition-metal guests' own, the method passed its check against 73 measured couplings of 45 centres: HSE06's median error in a coupling's size was 7%, with 65 within 30%. DD-PBE0's was 7%, r²SCAN's 10% and PBEsol's 19%. HSE06's median error in 16 measured quadrupole couplings' sizes was 8%, and 58 of 71 centres had the point group of their source's model. Signs weren't checked, and many of the measured values were read from abstracts or from others' tables. Another 8 measured centres have no finished calculation.", "known_error": "In tests in HSE06 on a few centres, the largest coupling of the atom with the most spin changed by up to 7% in a cell twice as large (5 centres, in SiC, AlN, Si₃N₄ and HfO₂), by up to 3% with a higher cutoff and finer grids (9 centres), and by under 1% when relaxed further (10). In the first two of those tests, weaker couplings changed by up to 11% and 6%. All of those were at the Γ point. For five more centres in smaller cells of InGaZnO₄, In₂O₃ and ZnO, three of them at a mean-value point, the higher cutoff and finer grids changed none by over 4%. In narrower gaps the spin reaches further, and the errors are larger: for Se⁺ in Si, in PBEsol, 512 sites on a mesh changed the nearest Si's coupling by about 20%, and a weaker one by over a factor of two. Each PAW file was tested on a few small radicals or free ions, against all-electron X2C in PySCF in the same functional, with the coupling's operator by our own code. Each isotope below has VASP's error in a for the worst test with s-like spin, and for the worst with pure p or d spin, whose a comes from polarisation alone, where there was such a test. Those errors are percentages of the all-electron HSE06 value, and a positive one lies on the side away from zero. With p or d spin, much of r²SCAN's and PBEsol's difference from HSE06 in a is this error in the core's treatment, so b and the atoms' spins compare the functionals more fairly. The field gradients weren't tested in that way. Quadrupole couplings of B, Zn, Ga, Ge and In may be somewhat off. Searching 61 defects again, with three times the random moves, found a lower state at 7 of their 183 stable charges (4%).", "definitions": "Couplings are for H = S·A·I, with the state's whole spin S, and include the sign of the isotope's magnetic moment. The isotropic part a is the contact term. The axial part b is half of the dipolar principal value of largest size, so an axial tensor has a + 2b along its axis and a − b across it. At g = 2, 28.0 MHz splits a line by 1 mT. Vzz is the electric field gradient's principal value of largest size, and η is |Vxx − Vyy|/|Vzz|. In the methods other than HSE06, b and Vzz are from the principal values whose axes lie nearest to HSE06's. An atom's spin is the net spin, in electrons, of all the space that is nearer to it than to any other atom, so a vacancy's is shared among its neighbours. The parts by angular momentum are those within its PAW sphere, which misses much of a diffuse orbital and can take in some of a neighbour's. Places are in Å from the defect's middle. They and the axes are in the Cartesian frame of the primitive cell below. A small v is a vacancy.", "notes": ["Spin lies in the d shell of Mn. Except in high-spin d⁵ and octahedral d³, the missing orbital term can change its couplings by up to a factor of three, or even their sign."], "structure_in_HSE06": {"in_words": "One As lies on a 4-fold site of N, with 3 Ga at 2.25 Å and 1 Mn at 2.35 Å. One Mn lies 0.54 Å from a 4-fold site of Ga, with 3 N at 2.05 Å and 1 As at 2.35 Å. Those two atoms are 2.35 Å apart.", "atoms_as_element_x_y_z_spin": ["As 0.00 0.00 1.18 0.05", "Mn 0.00 0.00 -1.18 4.47", "N 1.77 1.02 -1.39 0.07", "N 0.00 -2.04 -1.39 0.07", "N -1.77 1.02 -1.39 0.07", "Ga 0.00 -2.08 2.04 0.01", "Ga 1.80 1.03 2.05 0.01", "Ga -1.80 1.04 2.04 0.01", "N 0.00 0.00 -3.86 0.04"]}, "spin_on_all_atoms_by_element": {"HSE06": {"As": 0.05, "Ga": 0.15, "Mn": 4.47, "N": 0.33}, "DD-PBE0": {"As": 0.06, "Ga": 0.17, "Mn": 4.41, "N": 0.36}, "r²SCAN": {"As": 0.06, "Ga": 0.18, "Mn": 4.35, "N": 0.41}, "PBEsol": {"As": 0.08, "Ga": 0.25, "Mn": 4.17, "N": 0.5}, "PBEsol on the mesh": {"As": 0.08, "Ga": 0.25, "Mn": 4.18, "N": 0.5}}, "isotopes": {"⁵⁵Mn": {"I": "5/2", "γ/2π_MHz/T": 10.529, "Q_barn": 0.33, "natural_abundance_percent": 100.0, "tests_on_radicals": {"with pure d spin": {"all_electron_a_in_HSE06_MHz": -291, "VASP's_error_percent": {"HSE06": -9, "r²SCAN": 13, "PBEsol": 0}}}}, "⁷⁵As": {"I": "3/2", "γ/2π_MHz/T": 7.315, "Q_barn": 0.314, "natural_abundance_percent": 100.0, "tests_on_radicals": {"with s-like spin": {"all_electron_a_in_HSE06_MHz": 1127, "VASP's_error_percent": {"HSE06": 2, "r²SCAN": -3, "PBEsol": 3}}, "with pure p spin": {"all_electron_a_in_HSE06_MHz": -25.0, "VASP's_error_percent": {"HSE06": 43, "r²SCAN": 218, "PBEsol": -30}}, "VASP's_error_in_b_in_HSE06_percent": 1}}, "⁶⁹Ga": {"I": "3/2", "γ/2π_MHz/T": 10.248, "Q_barn": 0.171, "natural_abundance_percent": 60.108, "tests_on_radicals": {"with s-like spin": {"all_electron_a_in_HSE06_MHz": 1783, "VASP's_error_percent": {"HSE06": -1, "r²SCAN": -3, "PBEsol": 0}}, "with pure p spin": {"all_electron_a_in_HSE06_MHz": -310, "VASP's_error_percent": {"HSE06": 22, "r²SCAN": 31, "PBEsol": 5}}, "VASP's_error_in_b_in_HSE06_percent": -2}}, "¹⁴N": {"I": "1", "γ/2π_MHz/T": 3.078, "Q_barn": 0.02044, "natural_abundance_percent": 99.632, "tests_on_radicals": {"with s-like spin": {"all_electron_a_in_HSE06_MHz": 127, "VASP's_error_percent": {"HSE06": 2, "r²SCAN": 13, "PBEsol": 5}}, "with pure p spin": {"all_electron_a_in_HSE06_MHz": 26.2, "VASP's_error_percent": {"HSE06": 6, "r²SCAN": 67, "PBEsol": 22}}, "VASP's_error_in_b_in_HSE06_percent": 3}}}, "about_the_shells": "No symmetry was imposed on the runs. The approximate point group has those of the crystal's operations that keep the nearby atoms within 0.07 Å (0.2 Å in a flexible network, if its bonds match), and the main spins and their couplings within 15%, in HSE06 or on a mesh if one was run. Spins and tensors are averaged over it, since the supercell and its k-point often have less symmetry than the defect. Where they split like nuclei by more than that, the group found is too low. A shell is the nuclei of one element that lie about as far from the defect's middle and whose principal values match within about 5% of the largest, by symmetry or by chance. Its values are their mean, and its place, neighbours and axis are those of one of them. Only the defect's own atoms, those with the most spin and the most strongly coupled are given, and none that lies nearly as close to the defect's image in the next cell. The values are for one frozen structure, whose spin can be gathered on fewer atoms than ESR finds. A real centre that hops or tunnels between like distortions shows their average, and one on another of the host's sites may differ.", "approximate_point_group": "C3v", "shells": [{"nucleus": "⁵⁵Mn", "count": 1, "role": "the defect's own and the one with the most spin in HSE06", "place_Å": "0.00 0.00 -1.18", "neighbours": "3 N at 2.05 Å and 1 As at 2.35 Å", "spin_on_each_atom": {"HSE06": 4.467, "DD-PBE0": 4.414, "r²SCAN": 4.35, "PBEsol": 4.175, "PBEsol on the mesh": 4.176}, "spin_in_its_sphere_in_HSE06": {"s": 0.031, "p": 0.07, "d": 4.211}, "isotropic_a_MHz": {"HSE06": -88.4, "DD-PBE0": -83.1, "r²SCAN": -51.7, "PBEsol": -62.9, "PBEsol on the mesh": -63.5}, "core's_part_of_a_in_HSE06_MHz": -218, "axial_b_MHz": {"HSE06": -2.18, "DD-PBE0": -2.2, "r²SCAN": -2.46, "PBEsol": -2.28, "PBEsol on the mesh": -2.3}, "principal_values_in_HSE06_MHz": [-92.8, -86.2, -86.2], "axis_of_b_in_HSE06": "0.00 0.00 1.00", "quadrupole_coupling_eQVzz/h_MHz": {"HSE06": 37.9, "DD-PBE0": 36.7, "r²SCAN": 37.9, "PBEsol": 33.1, "PBEsol on the mesh": 33.6}, "η_in_HSE06": 0.0}, {"nucleus": "⁷⁵As", "count": 1, "role": "the defect's own", "place_Å": "0.00 0.00 1.18", "from_the_nearest_atom_with_the_most_spin_Å": 2.35, "neighbours": "3 Ga at 2.25 Å and 1 Mn at 2.35 Å", "spin_on_each_atom": {"HSE06": 0.049, "DD-PBE0": 0.055, "r²SCAN": 0.06, "PBEsol": 0.078, "PBEsol on the mesh": 0.077}, "spin_in_its_sphere_in_HSE06": {"s": 0.007, "p": -0.002, "d": 0.009}, "isotropic_a_MHz": {"HSE06": 37.4, "DD-PBE0": 39.9, "r²SCAN": 45.0, "PBEsol": 46.3, "PBEsol on the mesh": 44.7}, "axial_b_MHz": {"HSE06": 0.96, "DD-PBE0": 1.21, "r²SCAN": 1.33, "PBEsol": 1.86, "PBEsol on the mesh": 1.81}, "principal_values_in_HSE06_MHz": [39.3, 36.4, 36.4], "axis_of_b_in_HSE06": "0.00 0.00 1.00", "quadrupole_coupling_eQVzz/h_MHz": {"HSE06": -45.9, "DD-PBE0": -43.3, "r²SCAN": -41.5, "PBEsol": -32.1, "PBEsol on the mesh": -30.9}, "η_in_HSE06": 0.0}, {"nucleus": "⁶⁹Ga", "count": 1, "place_Å": "0.00 0.00 -5.82", "from_the_nearest_atom_with_the_most_spin_Å": 4.64, "neighbours": "4 N at 1.95 to 1.96 Å", "spin_on_each_atom": {"HSE06": 0.011, "DD-PBE0": 0.011, "r²SCAN": 0.013, "PBEsol": 0.016, "PBEsol on the mesh": 0.015}, "spin_in_its_sphere_in_HSE06": {"s": 0.005, "p": 0.006}, "isotropic_a_MHz": {"HSE06": 17.3, "DD-PBE0": 19.4, "r²SCAN": 24.9, "PBEsol": 30.3, "PBEsol on the mesh": 26.2}, "axial_b_MHz": {"HSE06": 0.95, "DD-PBE0": 0.99, "r²SCAN": 1.06, "PBEsol": 1.11, "PBEsol on the mesh": 1.12}, "principal_values_in_HSE06_MHz": [19.2, 16.3, 16.3], "axis_of_b_in_HSE06": "0.00 0.00 1.00", "quadrupole_coupling_eQVzz/h_MHz": {"HSE06": 1.88, "DD-PBE0": 1.73, "r²SCAN": 1.74, "PBEsol": 1.27, "PBEsol on the mesh": 1.31}, "η_in_HSE06": 0.0}, {"nucleus": "⁶⁹Ga", "count": 6, "place_Å": "-1.61 2.75 -0.64", "from_the_nearest_atom_with_the_most_spin_Å": 3.23, "neighbours": "4 N at 1.90 to 1.96 Å", "spin_on_each_atom": {"HSE06": 0.009, "DD-PBE0": 0.01, "r²SCAN": 0.011, "PBEsol": 0.014, "PBEsol on the mesh": 0.014}, "spin_in_its_sphere_in_HSE06": {"s": 0.003, "p": 0.003, "d": 0.002}, "isotropic_a_MHz": {"HSE06": 12.2, "DD-PBE0": 13.3, "r²SCAN": 15.4, "PBEsol": 17.8, "PBEsol on the mesh": 17.4}, "axial_b_MHz": {"HSE06": 0.66, "DD-PBE0": 0.67, "r²SCAN": 0.66, "PBEsol": 0.69, "PBEsol on the mesh": 0.69}, "principal_values_in_HSE06_MHz": [13.5, 11.8, 11.2], "axis_of_b_in_HSE06": "-0.18 0.93 0.33", "quadrupole_coupling_eQVzz/h_MHz": {"HSE06": -15.8, "DD-PBE0": -15.5, "r²SCAN": -15.0, "PBEsol": -14.5, "PBEsol on the mesh": -14.5}, "η_in_HSE06": 0.37}, {"nucleus": "⁶⁹Ga", "count": 3, "place_Å": "1.80 1.03 2.05", "from_the_nearest_atom_with_the_most_spin_Å": 3.84, "neighbours": "3 N at 1.94 to 1.95 Å and 1 As at 2.25 Å", "spin_on_each_atom": {"HSE06": 0.015, "DD-PBE0": 0.016, "r²SCAN": 0.017, "PBEsol": 0.02, "PBEsol on the mesh": 0.02}, "spin_in_its_sphere_in_HSE06": {"s": 0.003, "p": 0.005, "d": 0.002}, "isotropic_a_MHz": {"HSE06": 9.66, "DD-PBE0": 10.6, "r²SCAN": 12.4, "PBEsol": 14.8, "PBEsol on the mesh": 14.5}, "axial_b_MHz": {"HSE06": 0.75, "DD-PBE0": 0.79, "r²SCAN": 0.82, "PBEsol": 0.96, "PBEsol on the mesh": 0.97}, "principal_values_in_HSE06_MHz": [11.2, 9.22, 8.61], "axis_of_b_in_HSE06": "0.80 0.46 0.38", "quadrupole_coupling_eQVzz/h_MHz": {"HSE06": -4.76, "DD-PBE0": -4.71, "r²SCAN": -4.92, "PBEsol": -3.62, "PBEsol on the mesh": -3.69}, "η_in_HSE06": 0.29}, {"nucleus": "¹⁴N", "count": 1, "place_Å": "0.00 0.01 -3.86", "from_the_nearest_atom_with_the_most_spin_Å": 2.68, "neighbours": "4 Ga at 1.96 to 1.99 Å", "spin_on_each_atom": {"HSE06": 0.044, "DD-PBE0": 0.046, "r²SCAN": 0.048, "PBEsol": 0.053, "PBEsol on the mesh": 0.053}, "spin_in_its_sphere_in_HSE06": {"s": 0.008, "p": 0.022}, "isotropic_a_MHz": {"HSE06": 5.09, "DD-PBE0": 5.44, "r²SCAN": 6.35, "PBEsol": 7.14, "PBEsol on the mesh": 6.58}, "core's_part_of_a_in_HSE06_MHz": -0.23, "axial_b_MHz": {"HSE06": 0.39, "DD-PBE0": 0.39, "r²SCAN": 0.39, "PBEsol": 0.36, "PBEsol on the mesh": 0.37}, "principal_values_in_HSE06_MHz": [5.88, 4.7, 4.7], "axis_of_b_in_HSE06": "0.00 0.00 1.00", "quadrupole_coupling_eQVzz/h_MHz": {"HSE06": 0.11, "DD-PBE0": 0.11, "r²SCAN": 0.11, "PBEsol": 0.11, "PBEsol on the mesh": 0.12}, "η_in_HSE06": 0.0}, {"nucleus": "⁶⁹Ga", "count": 3, "place_Å": "-1.65 0.95 -3.29", "from_the_nearest_atom_with_the_most_spin_Å": 2.84, "neighbours": "4 N at 1.90 to 1.99 Å", "spin_on_each_atom": {"HSE06": 0.007, "DD-PBE0": 0.008, "r²SCAN": 0.008, "PBEsol": 0.013, "PBEsol on the mesh": 0.013}, "spin_in_its_sphere_in_HSE06": {"p": -0.002, "d": 0.004}, "isotropic_a_MHz": {"HSE06": 1.43, "DD-PBE0": 1.84, "r²SCAN": 1.72, "PBEsol": 3.35, "PBEsol on the mesh": 3.88}, "axial_b_MHz": {"HSE06": -0.51, "DD-PBE0": -0.53, "r²SCAN": -0.51, "PBEsol": -0.61, "PBEsol on the mesh": -0.6}, "principal_values_in_HSE06_MHz": [2.44, 1.43, 0.42], "quadrupole_coupling_eQVzz/h_MHz": {"HSE06": 9.64, "DD-PBE0": 9.43, "r²SCAN": 8.97, "PBEsol": 8.58, "PBEsol on the mesh": 8.58}, "η_in_HSE06": 0.5}, {"nucleus": "⁶⁹Ga", "count": 1, "place_Å": "-0.01 -0.01 4.49", "from_the_nearest_atom_with_the_most_spin_Å": 5.66, "neighbours": "4 N at 1.96 to 1.98 Å", "spin_on_each_atom": {"HSE06": 0.005, "DD-PBE0": 0.005, "r²SCAN": 0.005, "PBEsol": 0.007, "PBEsol on the mesh": 0.007}, "spin_in_its_sphere_in_HSE06": {"d": 0.001}, "isotropic_a_MHz": {"HSE06": -1.99, "DD-PBE0": -2.02, "r²SCAN": -1.76, "PBEsol": -1.3, "PBEsol on the mesh": -1.08}, "axial_b_MHz": {"HSE06": 0.2, "DD-PBE0": 0.21, "r²SCAN": 0.23, "PBEsol": 0.27, "PBEsol on the mesh": 0.26}, "principal_values_in_HSE06_MHz": [-2.2, -2.2, -1.59], "axis_of_b_in_HSE06": "0.00 0.00 1.00", "quadrupole_coupling_eQVzz/h_MHz": {"HSE06": 9.61, "DD-PBE0": 9.41, "r²SCAN": 9.28, "PBEsol": 8.52, "PBEsol on the mesh": 8.59}, "η_in_HSE06": 0.0}], "agreement_between_methods": {"about": "Each is against HSE06. The overlap is 1 − Σ|s − s′|/Σ(|s| + |s′|) over all atoms, and is 1 where their spins are the same. The counts and the mean are over the shells above that have a principal value of 5 MHz or more in HSE06, and the mean is of the changes' sizes, in the principal value whose axis lies nearest to that of HSE06's largest.", "DD-PBE0": {"overlap_of_the_atoms'_spins": 0.99, "shells_with_the_same_sign_of_a": "6 of 6", "same_strongest_shell": true, "mean_change_in_the_largest_principal_value_percent": 8}, "r²SCAN": {"overlap_of_the_atoms'_spins": 0.98, "shells_with_the_same_sign_of_a": "6 of 6", "same_strongest_shell": true, "mean_change_in_the_largest_principal_value_percent": 29}, "PBEsol": {"overlap_of_the_atoms'_spins": 0.94, "shells_with_the_same_sign_of_a": "6 of 6", "same_strongest_shell": true, "mean_change_in_the_largest_principal_value_percent": 42}}, "host_crystal": {"space_group": "P6_3mc", "primitive_cell_Å": ["3.1839 0.0000 0.0000", "-1.5920 2.7574 0.0000", "0.0000 0.0000 5.1846"], "supercell_matrix": [[3, -1, 1], [-2, -3, 2], [1, -2, -2]], "nearest_image_Å": 12.6}, "run_times": ["a rough start in PBEsol or PBEsol+U, an HSE06 relaxation, and the couplings in HSE06 and then in the three other methods, and in PBEsol on a mesh, in VASP (156 atoms): 19,776 s on 32 vCPUs (Intel Xeon)."]}